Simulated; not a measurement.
{"formula": "YSn2", "space_group": "Cmcm", "property": "optical response and colour of a metal", "method": {"name": "r²SCAN", "program": "dft", "known_error": "In our tests on 21 metals, its reflectance near 633 nm missed the measured one by 4 percentage points in the median, but by 19 to 28 in copper, TiN and AuAl₂, and in an earlier test by 38 in VN."}, "notes": ["The spectrum is that of independent particles, without local fields or spin–orbit coupling. The free electrons' damping isn't calculated, but taken as 0.1 eV. The transitions between bands are smeared by 0.1 eV, and their lifetimes, which would smooth peaks and dips, are left out.", "A reflectance is a flat surface's at normal incidence, and the colour is that of its mirror reflection in daylight. They and ε are means over polarisations. The film is free-standing and has that mean ε, and the sunlight is AM1.5G. The sphere is far smaller than the wavelength, and a value for a range is a mean over photon energy.", "The lowest plasmon is taken as the first energy at which ε₁ rises through zero with an ε₂ under 2, or under 5 if that zero is sharp. The strongest peak of energy loss can lie far higher. Over 8 eV ε₁ often grazes zero, so the plasmon can be many eV wide, and another zero could have counted. Its energy hasn't been tested against measurement."], "structure": {"cell": {"a": 4.395, "b": 16.659, "c": 4.323}, "sites": [["Y", "4c", 0, 0.1009, 0.25], ["Sn", "4c", 0, 0.4395, 0.25], ["Sn", "4c", 0, 0.7486, 0.25]], "relaxed_in": "r²SCAN", "starting_structure": "a calculated one from the Materials Project"}, "values": {"unscreened_plasma_energy_of_free_electrons_eV": 5.05, "least_unscreened_plasma_energy_over_polarisations_eV": 4.16, "polarisation_of_plasmon_and_onset": "along c", "lowest_plasmon_eV": 14.07, "interband_onset_eV": null, "reflectance_percent": {"450 nm": 51, "550 nm": 54, "633 nm": 56, "650 nm": 57}, "permittivity_at_633_nm": {"ε1": -3.4, "ε2": 18}, "interband_ε2": {"0.5 eV": 62, "0.75 eV": 47, "1 eV": 35, "1.25 eV": 25, "1.5 eV": 23, "2 eV": 17, "3 eV": 14, "5 eV": 7.7}, "plasmonic_quality_−ε1/ε2_at_633_nm": 0.19, "colour_CIELAB": {"L*": 79, "a*": 1, "b*": 3, "C*": 4}, "sunlight_absorbed_by_an_opaque_piece_percent": 38, "daylight_through_a_10_nm_film_percent": 26, "width_of_hyperbolic_range_eV": 0.0, "absorption_of_a_small_sphere_in_water_um2_per_um3": {"400 to 700 nm": 17, "700 to 1350 nm": 5.1}, "mean_interband_ε2_from_800_to_2500_nm": 37}, "ground_state": {"method": "r²SCAN", "program": "dft", "energy_above_hull_meV_per_atom": 0, "magnetic_order": "none"}, "notes_on_the_results": {"notes": ["The free electrons' plasma energy is 5.05 eV (4.9 along a, 4.2 along b and 5.9 along c). The plasmon is given for light polarised along c, where the crystal conducts best. That polarisation's ε₁ first rises through zero at 2.46 eV, but with an ε₂ of 14 that is too damped to count as a plasmon. The lowest zero that is sharp, or has little loss, is the plasmon at 14.07 eV.", "For light polarised along c, the ε₂ of the transitions between bands is already over 1 at 0.3 eV, the lowest energy that is looked at, so no onset is given. A clear window, in which it stays under 1 just above the plasmon, is looked for only where the plasmon lies under 5 eV.", "At 633 nm, depending on the polarisation, it reflects 56% along a, 55% along b and 58% along c, a contrast of 3 points.", "The absorption of a small sphere of it in water has no strong, clear peak between 0.5 and 5 eV, but rises to 66 μm² per μm³ by 5 eV. The sphere's plasmon needs ε₁ near −3.5 and a small ε₂.", "From 2.94 eV to 3.34 eV, ε₁ is negative for one polarisation and positive for another, and that is the widest of several such stretches. But to count as hyperbolic it has to be larger in size than ε₂ in both, and no such range is 0.05 eV wide. Within that stretch it comes nearest at 3.20 eV, where ε is 0.95 + 12i along a, −3.0 + 12i along b and −5.1 + 16i along c."]}, "run_times": {"this_property": ["r²SCAN single point with independent-particle optics (6 atoms, 384 k-points, 54 empty bands): 6.0 min on 4 vCPUs (AMD EPYC)."]}}